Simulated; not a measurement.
{"material": "amorphous SiO₂", "defect": "electrons trapped by the film itself, singly and as a closed-shell pair", "method": "These results are calculated by density functional theory, in the hybrid HSE06 unless a key names another functional. The film is modelled by 6 periodic cells, with no surface, which were chosen from 12 for a low energy, a wide gap and few dangling bonds. First the learned potential PET-MAD-S 1.6 quenched them from the melt at about 80 K/ps, with springs to keep hot anions from pairing. r²SCAN then aged each by keeping whichever of over 100 local disturbances lowered it, and r²SCAN+rVV10 relaxed it to zero stress. Plain r²SCAN then relaxed its atoms once more. Each site is one cell, with the deepest trap that was found in it at each charge. A pair can lie elsewhere than a single carrier, or switch several bonds, so U needn't be one trap's. Our plane-wave PAW DFT code relaxed each charge at fixed volume and spin, first in r²SCAN (500 eV) from distorted starts and from the neighbouring charges' structures, and then in HSE06 (450 eV) from the best of those, at the k-point (¼, ¼, ¼), with Γ too for the band edges. Spin–orbit coupling and zero-point motion are left out. Charged cells have Kumagai and Oba's correction, and vertical levels that of Gake et al., both in our own code, with the film's dielectric constants from perturbation theory in r²SCAN, at Γ in one to three of its cells.", "known_error": "In our tests, mostly on vacancies, H and main-group guests in oxides and nitrides, a site's thermodynamic level in HSE06 moved by 0.05 eV in VASP at the same structures (root mean square), by 0.2 in a cell four times as large, and by 0.2 with 60% more starts, which moved a mean of six sites by 0.1. Most hardly moved, and a few by 1 eV or more. Those starts moved HSE06's vertical levels by 0.4 eV, and formation energies in both HSE06 and r²SCAN by 0.2, apart from two sites in Si₃N₄. Where we compared them, HSE06's gaps of such cells lay from about 1.5 eV under measured ones (SiO₂ and AlN) to about 1 over (Nb₂O₅), so whether a level near an edge is in a real film's gap isn't settled.", "check_against_measurements": "In HSE06, eleven vertical levels in amorphous oxides were 0.9 eV from measured absorption, photoemission and detrapping energies (root mean square), which misses our bar of 0.6, though an absorption also has the attraction that these leave out. The error in a change was 1.2 eV, against 2.1 for predicting none. HSE06's thermodynamic levels in two silicate glasses failed against redox potentials in melts: under 80% of pairs were in order, and changes were worse than predicting none. A melt compensates each charge and these cells don't, and the errors follow the defect's charge, by about 1 eV for each unit.", "warnings": ["Some of these results are doubtful; see the notes after them."], "definitions": "A level is the Fermi level at which two relaxed charges are equal in energy, whatever barrier lies between them. A vertical level keeps the atoms of its first charge, and has no attraction between electron and hole. Each method's edges are its own highest filled and lowest empty levels of the same cell with nothing added. They can be tail states, and they and the film's own traps can lie on the miscoordinated atoms that a fast quench leaves. U is the level at which a charge gains an electron less that at which it loses one. A carrier counts as spread if under about half of it lies in a sphere of 15 atoms' volume. So small a cell can't hold a shallow, hydrogen-like state. A state with no unpaired electron is spin-restricted. Each method has its own state of each charge, which is the lowest that it found, except that one with a spread carrier has to be 0.7 eV lower to count. Charges that weren't tried can be lower, as the film itself can trap further carriers. A bond is any contact within 0.45 Å of the covalent radii's sum that no third atom bridges at over 80°. An atom's spin or share is that in its Voronoi cell.", "charges_tried": ["0", "−1", "−2"], "site": "4 of 6", "the_host_cells_atoms_by_number_of_bonds_in_r2scan": {"O": {"2": 72}, "Si": {"4": 36}}, "structure_before_relaxing_made_from_the_r2scan_host": {"lattice_angstrom": [[11.41, 0.223, 0.147], [0.223, 12.046, -0.093], [0.147, -0.094, 12.041]], "positions_angstrom": {"O1": [6.45, 6.72, 9.76], "O2": [2.23, 5.91, 9.3], "O3": [4.02, 2.93, 5.45], "O4": [10.4, 8.56, 7.47], "O5": [5.74, 7.65, 3.22], "O6": [7.11, 5.96, 4.76], "O7": [0.32, 7.21, 5.34], "O8": [8.82, 6.35, 10.98], "O9": [1.37, 2.46, 5.57], "O10": [2.19, 7.84, 0.59], "O11": [10.82, 7.59, 9.81], "O12": [8.54, 3.82, 3.38], "O13": [9.56, 9.75, 0.67], "O14": [0.62, 6.13, 2.06], "O15": [2.11, 3.49, 10.1], "O16": [2.99, 0.72, 0.73], "O17": [9.32, 1.79, 11.4], "O18": [7.53, 3.39, 10.34], "O19": [2.1, 5.39, -0.1], "O20": [8.38, 8.29, 9.2], "O21": [4.98, 0.57, 4.84], "O22": [0.73, 9.84, 1.33], "O23": [10.17, 10.09, 9.67], "O24": [11.16, 5.97, 7.54], "O25": [3.62, 11.52, 2.97], "O26": [10.0, 3.88, 6.52], "O27": [7.49, 8.54, 4.92], "O28": [10.43, 8.42, 2.69], "O29": [8.2, 3.86, 0.78], "O30": [3.13, 5.92, 2.19], "O31": [2.86, -0.24, 10.22], "O32": [2.95, 11.1, 7.57], "O33": [11.42, 5.29, 10.76], "O34": [10.65, 7.32, 0.34], "O35": [8.27, 2.16, 5.46], "O36": [7.47, 8.48, 11.68], "O37": [3.11, 10.21, 0.08], "O38": [9.35, 5.94, 2.15], "O39": [6.85, 1.59, 12.06], "O40": [8.44, 2.44, 8.03], "O41": [0.8, 11.22, 8.96], "O42": [5.89, 10.27, 3.75], "O43": [2.76, 7.3, 4.4], "O44": [5.35, 11.64, 11.32], "O45": [9.19, 6.81, 5.99], "O46": [11.1, 11.71, 11.49], "O47": [2.26, 4.69, 4.49], "O48": [6.73, 4.58, 8.16], "O49": [2.59, 4.38, 7.09], "O50": [1.54, 11.88, 5.49], "O51": [7.61, 9.15, 2.22], "O52": [5.39, 0.44, 1.81], "O53": [3.8, 2.08, 2.99], "O54": [6.28, 2.6, 3.87], "O55": [11.81, 1.99, 10.95], "O56": [10.29, 11.2, 2.79], "O57": [11.46, 3.49, 8.66], "O58": [3.84, 10.42, 5.31], "O59": [6.74, 5.4, 2.25], "O60": [1.11, 9.35, 10.81], "O61": [11.14, 1.33, 4.03], "O62": [2.44, 7.03, 6.97], "O63": [10.72, 1.42, 1.46], "O64": [1.68, 9.3, 5.96], "O65": [4.7, 5.42, 4.09], "O66": [1.8, 1.4, 8.53], "O67": [9.22, 4.8, 8.84], "O68": [4.54, 5.96, 8.07], "O69": [8.6, 1.27, 3.06], "O70": [7.46, 11.13, 0.4], "O71": [6.77, 7.05, 7.12], "O72": [10.57, 1.37, 6.57], "Si73": [7.89, 2.45, 3.93], "Si74": [8.23, 4.77, 2.11], "Si75": [3.82, 0.72, 2.11], "Si76": [6.12, 0.23, 0.39], "Si77": [1.97, 6.35, 1.17], "Si78": [8.0, 2.65, 11.69], "Si79": [2.95, 5.78, 7.85], "Si80": [3.76, 11.54, 11.54], "Si81": [0.41, 1.15, 5.37], "Si82": [2.25, 11.88, 8.77], "Si83": [7.95, 3.77, 8.85], "Si84": [1.83, 7.72, 5.65], "Si85": [2.46, 10.69, 6.08], "Si86": [10.61, 7.2, 6.61], "Si87": [1.05, 2.46, 9.49], "Si88": [10.56, 6.99, 1.92], "Si89": [4.66, 11.19, 4.19], "Si90": [10.52, 4.55, 7.9], "Si91": [2.54, 3.59, 5.66], "Si92": [7.95, 9.63, 0.71], "Si93": [9.93, 8.66, 9.0], "Si94": [10.43, 6.55, 10.97], "Si95": [10.15, 0.79, 2.86], "Si96": [11.5, 10.68, 10.33], "Si97": [10.6, 9.87, 1.92], "Si98": [6.05, 6.09, 3.54], "Si99": [10.74, 1.23, 11.89], "Si100": [1.75, 9.32, 0.18], "Si101": [3.17, 5.84, 3.8], "Si102": [6.7, 8.92, 3.54], "Si103": [7.73, 7.46, 10.43], "Si104": [1.66, 4.98, 10.49], "Si105": [4.8, 2.09, 4.31], "Si106": [9.32, 2.41, 6.65], "Si107": [7.63, 7.13, 5.74], "Si108": [6.13, 6.09, 8.27]}}, "gap_in_hse06_ev": 7.47, "gap_in_r2scan_ev": 6.37, "levels": [{"charges": "0/−1", "above_valence_edge_in_hse06_ev": 7.74, "below_conduction_edge_in_hse06_ev": -0.26, "above_valence_edge_in_r2scan_ev": 6.74, "notes_on_hse06": ["Here it lies above the conduction edge, so charge −1 is at best metastable."]}, {"charges": "−1/−2", "above_valence_edge_in_hse06_ev": 6.26, "below_conduction_edge_in_hse06_ev": 1.21, "above_valence_edge_in_r2scan_ev": 5.46}, {"charges": "0/−2", "above_valence_edge_in_hse06_ev": 7.0, "below_conduction_edge_in_hse06_ev": 0.48, "above_valence_edge_in_r2scan_ev": 6.1}], "vertical_levels": [{"from_charge": "−1", "to_charge": "0", "above_valence_edge_in_hse06_ev": 4.71, "below_conduction_edge_in_hse06_ev": 2.77}, {"from_charge": "−2", "to_charge": "−1", "above_valence_edge_in_hse06_ev": 4.65, "below_conduction_edge_in_hse06_ev": 2.83}], "u_by_charge_in_hse06_ev": {"−1": -1.48}, "states_in_hse06": [{"charge": "0", "unpaired_electrons": 0, "lowest_of_the_charges_tried_at_fermi_levels": "below 7.00 eV", "unpaired_electrons_tried_in_either_method": [0], "starts": {"HSE06": 1, "r²SCAN": 5}, "largest_force_ev_per_angstrom": 0.024}, {"charge": "−1", "unpaired_electrons": 1, "carriers": "bound", "correction_included_in_hse06_ev": 0.41, "atoms_with_most_spin": [{"atom": "Si88", "spin": 0.58, "bonds": "O at 1.68, O at 1.70, O at 1.78, O at 1.80 Å"}, {"atom": "O38", "spin": 0.14, "bonds": "Si at 1.59, Si at 1.80 Å"}, {"atom": "O28", "spin": 0.1, "bonds": "Si at 1.59, Si at 1.78 Å"}], "other_minima": [{"uncorrected_energy_over_this_in_hse06_ev": 0.19, "unpaired_electrons": 1}, {"uncorrected_energy_over_this_in_hse06_ev": 0.54, "unpaired_electrons": 1}, {"uncorrected_energy_over_this_in_hse06_ev": 0.63, "unpaired_electrons": 1}], "unpaired_electrons_tried_in_either_method": [1], "starts": {"HSE06": 6, "r²SCAN": 13}, "largest_force_ev_per_angstrom": 0.036, "relaxed_positions_of_atoms_that_moved_over_0.15_angstrom": {"O4": [10.31, 8.45, 7.54], "O5": [5.73, 7.68, 3.39], "O10": [2.0, 7.92, 0.59], "O11": [10.79, 7.66, 9.97], "O17": [9.57, 2.27, 11.4], "O18": [7.41, 3.26, 10.31], "O20": [8.34, 8.34, 9.35], "O22": [0.73, 10.12, 1.23], "O23": [10.17, 10.16, 9.53], "O25": [3.95, 11.46, 2.74], "O27": [7.54, 8.48, 5.08], "O28": [10.73, 8.53, 2.73], "O29": [7.66, 3.56, 0.87], "O30": [3.09, 6.08, 2.18], "O31": [2.98, -0.32, 10.11], "O34": [10.52, 7.41, 0.49], "O36": [7.52, 8.33, 11.85], "O38": [9.44, 5.48, 1.59], "O39": [7.3, 1.1, 11.68], "O42": [6.05, 10.28, 3.89], "O45": [9.19, 6.65, 6.07], "O46": [10.86, 11.86, 11.32], "O51": [7.74, 8.96, 2.41], "O52": [5.5, 0.83, 1.56], "O55": [12.04, 1.93, 11.02], "O58": [3.76, 10.42, 5.13], "O60": [1.05, 9.51, 10.77], "O66": [1.96, 1.46, 8.57], "O67": [9.2, 4.66, 8.91], "O70": [7.22, 10.87, 0.71], "Si74": [8.15, 4.65, 1.99], "Si75": [3.94, 0.78, 1.98], "Si76": [6.21, 0.1, 0.31], "Si88": [10.42, 6.9, 2.1], "Si92": [7.98, 9.48, 0.9], "Si94": [10.43, 6.59, 11.13], "Si96": [11.44, 10.81, 10.25], "Si102": [6.79, 8.87, 3.7]}}, {"charge": "−2", "unpaired_electrons": 0, "carriers": "bound", "lowest_of_the_charges_tried_at_fermi_levels": "above 7.00 eV", "correction_included_in_hse06_ev": 1.51, "trapped_pairs": [{"what": "a pair of electrons", "mainly_on": [{"atom": "Si103", "share": 0.66, "bonds": "O at 1.73, O at 1.76, O at 1.82 Å"}]}], "unpaired_electrons_tried_in_either_method": [0], "starts": {"HSE06": 1, "r²SCAN": 47}, "largest_force_ev_per_angstrom": 0.036, "relaxed_positions_of_atoms_that_moved_over_0.15_angstrom": {"O1": [6.53, 6.72, 9.6], "O3": [4.15, 2.96, 5.35], "O4": [10.14, 8.42, 7.81], "O6": [7.22, 5.96, 4.58], "O7": [0.28, 7.41, 5.59], "O8": [9.13, 5.25, 12.05], "O9": [1.51, 2.42, 5.52], "O10": [2.05, 7.82, 0.68], "O11": [9.65, 7.14, 10.07], "O12": [8.68, 3.91, 2.76], "O17": [9.17, 1.84, 11.52], "O18": [7.43, 3.21, 10.1], "O20": [7.81, 8.83, 9.08], "O21": [5.3, 0.72, 4.71], "O23": [10.03, 9.77, 9.98], "O24": [11.19, 6.04, 7.72], "O25": [3.78, 11.59, 3.06], "O26": [10.18, 4.03, 6.55], "O27": [7.65, 8.52, 4.84], "O29": [7.42, 3.66, 0.7], "O31": [2.56, -0.33, 10.38], "O32": [2.83, 11.05, 7.7], "O35": [8.47, 2.7, 5.16], "O36": [7.6, 8.38, 11.65], "O38": [9.2, 6.21, 2.3], "O39": [6.65, 1.36, 11.58], "O40": [8.44, 2.49, 7.75], "O41": [0.59, 11.04, 8.97], "O42": [5.97, 10.29, 3.93], "O44": [5.19, 11.46, 11.23], "O46": [10.94, 11.71, 11.42], "O48": [6.78, 4.6, 7.97], "O52": [5.46, 0.38, 1.65], "O53": [3.97, 2.12, 2.89], "O54": [6.4, 2.83, 3.69], "O55": [11.66, 2.02, 10.99], "O58": [4.0, 10.81, 5.51], "O59": [6.76, 5.64, 1.99], "O61": [11.3, 1.35, 3.94], "O64": [1.94, 9.32, 5.87], "O65": [4.79, 5.47, 3.94], "O66": [1.64, 1.29, 8.64], "O70": [7.43, 11.05, 0.21], "O71": [6.76, 7.03, 6.93], "O72": [10.56, 1.49, 6.39], "Si73": [8.04, 2.73, 3.61], "Si74": [8.22, 4.97, 1.52], "Si76": [6.05, 0.08, 0.18], "Si78": [7.73, 2.56, 11.54], "Si80": [3.63, 11.44, 11.59], "Si82": [2.03, 11.77, 8.88], "Si83": [7.93, 3.74, 8.69], "Si86": [10.55, 7.24, 6.81], "Si89": [4.84, 11.34, 4.27], "Si93": [9.36, 8.51, 9.25], "Si94": [10.16, 6.24, 11.3], "Si96": [11.34, 10.54, 10.4], "Si98": [6.16, 6.15, 3.37], "Si99": [10.59, 1.21, 11.89], "Si103": [6.54, 8.38, 10.17], "Si105": [4.99, 2.22, 4.18], "Si106": [9.39, 2.62, 6.44]}}], "notes_on_the_results": {"warnings": ["HSE06 often shares a hole between two O in silica, as at five of our six sites of Al there, where spin resonance finds it on one."]}}